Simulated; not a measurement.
{"formula": "AgSbF6", "space_group": "P-31c", "property": "refractive index and optical absorption", "method": {"name": "r²SCAN by independent particles, moved to HSE06's gap, without excitons, local fields, phonons or spin–orbit coupling", "program": "dft", "known_error": "In our tests on 54 crystals with direct gaps over 1.2 eV, it missed the refractive index measured below the gap by 3% on average, while Abbe numbers were about a quarter too high, and absorption near the edge was often only half the measured."}, "notes": ["If p, d or f levels of Sb form a band edge, spin–orbit coupling mixes them, which can brighten a weak or forbidden transition, though not one that parity forbids.", "The onsets share the error of HSE06's gap. In our tests on 80 compounds of Cu or Ag, HSE06 missed the measured gap by 0.35 eV on average, and was usually too narrow.", "The remaining notes are on the crystal's structure and ground state.", "r²SCAN puts Cu's and Ag's filled d levels too high, so such a compound's gap is typically 1 to 2 eV too narrow, and can close."], "caution": "Some of these results are doubtful; see the notes after them.", "structure": {"cell": {"a": 5.267, "c": 10.605}, "sites": [["Ag", "2c", "1/3", "2/3", 0.25], ["Sb", "2b", 0, 0, 0], ["F", "12i", -0.0073, 0.2892, 0.1044]], "relaxed_in": "r²SCAN", "starting_structure": "a calculated one from the Alexandria database"}, "values": {"refractive_index_at_long_wavelengths": 1.49, "electronic_permittivity": 2.22, "refractive_index_at_589_nm": 1.5, "refractive_index_at_589_nm_by_polarisation": {"across c": 1.5, "along c": 1.52}, "birefringence_at_long_wavelengths": 0.017, "birefringence_at_589_nm": 0.02, "abbe_number": 43, "onset_of_direct_absorption_at_1_per_μm_eV": 4.12, "onset_above_band_gap_eV": 0.33, "onset_of_direct_absorption_at_10_per_μm_eV": 5.24, "direct_absorption_at_589_nm_per_μm": 0, "efficiency_of_an_ideal_solar_cell_0.5_μm_thick_by_direct_absorption_percent": 0.0}, "ground_state": {"method": "r²SCAN", "program": "dft", "energy_above_hull_meV_per_atom": 0, "magnetic_order": "none"}, "notes_on_the_results": {"notes": ["Every transition is moved up by 1.47 eV, which makes the least direct gap 3.80 eV, as in HSE06. That is also its band gap.", "The transition across r²SCAN's least direct gap, at Γ, is forbidden or nearly so: its Kane energy 2|p|²/m is under 0.01 eV. No transition at that point up to 3.0 eV higher has a mean Kane energy of 1 eV.", "Direct absorption that is under 1 per μm, but can still matter in a thick piece, begins at the least direct gap of 3.80 eV.", "The polarisations' onsets lie close together: their spread, from where one reaches 1 per μm to where all do, is 0.02 eV.", "Up to 11 eV, the mean ε₂, smoothed by 0.1 eV, has peaks of 1.1 at 5.5 eV, 0.87 at 9.0 eV and 1.2 at 10.4 eV.", "Spin–orbit coupling, which is left out, narrows the least direct gap by 0.10 eV, and may move the onsets by as much."]}, "run_times": {"this_property": ["HSE06 single point with band energies (16 atoms, 48 k-points, bands at 2 k-points): 24 s on 16 vCPUs (AMD EPYC).", "r²SCAN single point with independent-particle optics (16 atoms, 75 k-points, 129 bands, k·p interpolation between the k-points): 47 s on 4 vCPUs (AMD EPYC).", "r²SCAN single point with independent-particle optics (16 atoms, 75 k-points, 1 k-point for the optics, 25 empty bands): 15 s on 4 vCPUs (AMD EPYC).", "Together these used 11 vCPU-minutes."]}}